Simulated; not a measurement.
{"formula": "Cm2O2S", "space_group": "P-3m1", "property": "band gap", "method": {"name": "HSE06, without phonons or spin–orbit coupling, but for the values that name the coupling", "program": "dft", "known_error": "We have no test on such magnets, and in our tests on four magnetic dioxides of actinides HSE06 missed the measured gap by 0.3 eV on average."}, "notes": ["Whether the gap is direct is judged in the zone of the magnetic cell, which is 4 times as large as the crystal's primitive cell and folds its bands.", "That is with the moments along c, and is only an estimate, since a magnet's band edges may be other states in the two methods.", "The remaining notes are on the crystal's structure and ground state.", "Rough estimates, from structures that learned potentials relaxed, put some other structures of this formula higher, and DFT didn't calculate them.", "Nearly all the compounds of Cm from which the hull is built are copies of like elements' compounds, so a missing competing phase is likelier than usual.", "r²SCAN can choose the wrong magnetic order, or give one to a crystal that really has none."], "structure": {"cell": {"a": 3.914, "c": 6.746}, "sites": [["Cm", "2d", "1/3", "2/3", 0.2795], ["O", "2d", "1/3", "2/3", 0.6283], ["S", "1a", 0, 0, 0]], "relaxed_in": "r²SCAN", "starting_structure": "a guess, made by putting other elements into another crystal's structure, with its cell estimated from like compounds, by learned potentials and a fit to DFT's volumes"}, "values": {"band_gap_eV": 3.75, "gap_type": "indirect", "least_direct_gap_eV": 3.85, "band_gap_with_spin_orbit_eV": 3.5}, "ground_state": {"method": "r²SCAN", "program": "dft", "energy_above_hull_meV_per_atom": 0, "band_gap_eV": 2.75, "band_gap_with_spin_orbit_eV": 2.5, "magnetic_order": "antiferromagnetic"}, "notes_on_the_results": {"notes": ["The gap with spin–orbit coupling is HSE06's, less the 0.25 eV that the coupling takes from the gap in r²SCAN on this structure."]}, "run_times": {"this_property": ["HSE06 single point with band energies (20 atoms, 3×3×3 k-mesh, bands at 8 k-points, spin-polarised): 7.4 min on 16 vCPUs (AMD EPYC)."]}}